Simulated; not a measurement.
{"formula": "Cu2InAlSe3S", "space_group": "P1", "property": "effective masses", "method": {"name": "r²SCAN without spin–orbit coupling or phonons, as the bare bands' conductivity masses, averaged over each edge's carriers at 300 K", "program": "The DFT code and BoltzTraP2 26.3.1"}, "notes": ["A carrier's mass is the harmonic mean over directions.", "The distance to the next band is the least at one k-point, among the states within 0.1 eV of the edge.", "The remaining notes are on the crystal's structure and ground state.", "r²SCAN puts Cu's and Ag's filled d levels too high, so such a compound's gap is typically 0.6 to 1.1 eV too narrow, and can close."], "caution": "Some of these results are doubtful; see the notes after them.", "values": {"electron_mass_mₑ": 0.14, "electron_masses_by_direction_mₑ": {"at 15° from b": 0.13, "at 18° from the normal to the bc plane": 0.14, "at 17° from the normal to the ab plane": 0.16}, "electron_density_of_states_mass_mₑ": 0.13, "effective_density_of_conduction_states_at_300_K_per_cm3": 1.2e+18, "conduction_bottom_at": "Γ", "distance_to_the_next_conduction_band_eV": 1.4, "hole_mass_mₑ": 1.0, "hole_masses_by_direction_mₑ": {"at 34° from the normal to the ac plane": 0.56, "at 37° from a": 1.3, "at 13° from c": 2.6}, "hole_density_of_states_mass_mₑ": 1.7, "effective_density_of_valence_states_at_300_K_per_cm3": 5.4e+19, "valence_top_at": "Γ", "distance_to_the_next_valence_band_eV": 0.01}, "structure": {"cell": {"a": 5.62, "b": 5.626, "c": 6.855, "alpha": 113.94, "beta": 113.94, "gamma": 90.16}, "sites": [["Cu", "1a", 0, 0, 0], ["Cu", "1a", 0.2374, 0.7029, 0.472], ["In", "1a", 0.7251, 0.2295, 0.4848], ["Al", "1a", 0.4758, 0.473, 0.9921], ["Se", "1a", 0.1289, 0.624, 0.7517], ["Se", "1a", 0.5946, 0.0918, 0.7514], ["Se", "1a", 0.8626, 0.8275, 0.2236], ["S", "1a", 0.3441, 0.3604, 0.2231]], "relaxed_in": "r²SCAN", "starting_structure": "a calculated one from the Open Quantum Materials Database"}, "ground_state": {"method": "r²SCAN", "program": "dft", "energy_above_hull_meV_per_atom": 24, "magnetic_order": "none"}, "notes_on_the_results": {"notes": ["The gap of these bands, 0.80 eV, is well under HSE06's with spin–orbit coupling, 1.58, so a light band's mass is probably too light."], "on_the_method": {"known_error": "These bands' gap is far from HSE06's, which our tests don't cover, and a light band's mass can then be off by a factor of two or more."}}, "run_times": {"this_property": ["r²SCAN single point with band energies, 5 runs (8 atoms, 150 k-points): from 16 s (bands at 320 k-points) to 32 s (bands at 170 k-points) on 16 vCPUs (AMD EPYC), summing to 1.9 min.", "BoltzTraP2, band interpolation and Boltzmann transport (8 atoms, 4 bands, 702 irreducible k-points): 15 s on 4 vCPUs (AMD EPYC).", "Together these used 31 vCPU-minutes."]}}